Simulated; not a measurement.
{"formula": "Nb2O5", "space_group": "P2_12_12_1", "property": "electric field gradients and quadrupole couplings", "method": {"name": "r²SCAN", "program": "dft", "known_error": "In our tests on 74 crystals, 83 quadrupole couplings of various elements lay typically 10% from the measured ones, and within 25% four times in five, though small ones can be far off."}, "notes": ["The gradients are for atoms at rest. Vzz is the tensor's principal value of largest size. A coupling is the size of eQVzz/h, for the isotope's tabulated quadrupole moment Q (Stone, IAEA, INDC(NDS)-0833, 2021). A site's number counts its element's sites in the structure's order.", "The remaining notes are on the crystal's structure and ground state.", "In a wide-gap oxide of Ti, V, Nb, Ta, Mo or W, the gap in r²SCAN is typically 0 to 15% below the measured edge of absorption, by our tests."], "caution": "Some of these results are doubtful; see the notes after them.", "structure": {"cell": {"a": 5.068, "b": 7.406, "c": 10.91}, "sites": [["Nb", "4a", 0.0796, 0.052, 0.2429], ["Nb", "4a", 0.1646, 0.5891, 0.9549], ["O", "4a", 0.0141, -0.0144, 0.4144], ["O", "4a", 0.0583, 0.3087, 0.5464], ["O", "4a", 0.1034, 0.0108, 0.6849], ["O", "4a", 0.1373, 0.6142, 0.3907], ["O", "4a", 0.1161, 0.3027, 0.2927]], "relaxed_in": "r²SCAN", "starting_structure": "a calculated one from the Materials Project"}, "values": {"sites": {"Nb1": {"Vzz_1e21_V_per_m2": 7.68, "asymmetry": 0.83, "Vzz_axis": "at 29° to its shortest bond (to O)", "isotope": "93Nb", "quadrupole_coupling_size_MHz": 59.5, "highest_NQR_line_MHz": 9.34}, "Nb2": {"Vzz_1e21_V_per_m2": -7.41, "asymmetry": 0.73, "Vzz_axis": "towards a neighbouring O", "isotope": "93Nb", "quadrupole_coupling_size_MHz": 57.3, "highest_NQR_line_MHz": 9.13}, "O1": {"Vzz_1e21_V_per_m2": 2.27, "asymmetry": 0.03, "isotope": "17O", "quadrupole_coupling_size_MHz": 1.41, "highest_NQR_line_MHz": 0.422}, "O2": {"Vzz_1e21_V_per_m2": 2.09, "asymmetry": 0.91, "isotope": "17O", "quadrupole_coupling_size_MHz": 1.29, "highest_NQR_line_MHz": 0.347}, "O3": {"Vzz_1e21_V_per_m2": 2.54, "asymmetry": 0.32, "isotope": "17O", "quadrupole_coupling_size_MHz": 1.57, "highest_NQR_line_MHz": 0.463}, "O4": {"Vzz_1e21_V_per_m2": -1.98, "asymmetry": 0.32, "isotope": "17O", "quadrupole_coupling_size_MHz": 1.22, "highest_NQR_line_MHz": 0.361}, "O5": {"Vzz_1e21_V_per_m2": -3.37, "asymmetry": 0.58, "isotope": "17O", "quadrupole_coupling_size_MHz": 2.09, "highest_NQR_line_MHz": 0.591}}}, "ground_state": {"method": "r²SCAN", "program": "dft", "energy_above_hull_meV_per_atom": 66, "magnetic_order": "none"}, "notes_on_the_results": {"notes": ["By Löwdin's projections, Nb1's d orbitals hold 3.01 electrons, and dxy + dx²−y² − (dxz + dyz)/2 − dz² is −0.08, with z along the axis of Vzz; Nb2's d orbitals hold 2.99 electrons, and dxy + dx²−y² − (dxz + dyz)/2 − dz² is −0.04, with z along the axis of Vzz. These counts move charge from anions to cations, so they compare only between sites with like neighbours, and to about 0.03 electron. A positive imbalance makes Vzz more positive, but uneven p orbitals, which aren't counted, often outweigh it.", "Where the asymmetry is near 1, Vzz's sign and axis say little.", "The remaining notes are on the crystal's structure and ground state.", "The crystal's relaxation moved far from the starting structure.", "The crystal lies 66 meV per atom above another structure of this formula, a measured one (COD 1528678) in space group C2/c."]}, "run_times": {"this_property": ["r²SCAN single point with electric field gradients (28 atoms, 108 k-points): 13 s on 16 vCPUs (AMD EPYC).", "r²SCAN single point (28 atoms, 108 k-points): 25 s on 16 vCPUs (AMD EPYC).", "Together these used 10 vCPU-minutes."]}}